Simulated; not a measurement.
{"formula": "In2SnS4", "space_group": "Pnma", "property": "relaxed structure and formation energy", "method": {"name": "r²SCAN", "program": "dft", "known_error": "On compounds other than oxides and halides in our tests, it missed measured formation enthalpies by 0.06 eV per atom and volumes by 1.6% on average. Its competing phases and elements may have used any of our builds. Put on one zero, their energies agreed within 0.13 meV per atom in nine of ten, but about one magnetic run in fifty ended in another state."}, "notes": ["A learned potential took the relaxation's first steps, and DFT finished it. No distortion of lower symmetry was looked for, except any that an order of spins or orbitals brings, so the crystal may be unstable against one.", "The values with spin–orbit coupling rest on a further run, with no atom moved. All the others leave it out.", "The hull is built from a list of measured and predicted phases of these elements, in the same method. Most of those were relaxed by a learned potential and then loosely by DFT, which in a few left the potential's cell as it was.", "A label such as In1 counts that element's sites, in the structure's order.", "Our list of phases has no other structure of this formula, so none was compared."], "structure": {"cell": {"a": 12.535, "b": 3.943, "c": 13.19}, "sites": [["In", "4c", 0.0683, 0.25, 0.0996], ["In", "4c", 0.1119, 0.25, 0.6305], ["Sn", "4c", 0.2945, 0.25, 0.8648], ["S", "4c", 0.0882, 0.25, 0.444], ["S", "4c", 0.2738, 0.25, 0.1769], ["S", "4c", 0.3802, 0.25, 0.4801], ["S", "4c", 0.4663, 0.25, 0.736]], "relaxed_in": "r²SCAN", "before_relaxation": {"source": "a guess, made by putting other elements into another crystal's structure, and relaxing or resizing it with learned potentials", "space_group": "Pnma", "cell": {"a": 12.489, "b": 3.929, "c": 13.22}, "sites": [["In", "4c", 0.0686, 0.25, 0.0996], ["In", "4c", 0.1097, 0.25, 0.628], ["Sn", "4c", 0.2926, 0.25, 0.862], ["S", "4c", 0.0877, 0.25, 0.4413], ["S", "4c", 0.2747, 0.25, 0.176], ["S", "4c", 0.3794, 0.25, 0.4806], ["S", "4c", 0.4672, 0.25, 0.7347]]}}, "values": {"formation_energy_eV_per_atom": -0.666, "energy_above_hull_meV_per_atom": 22, "cohesive_energy_eV_per_atom": 3.5, "band_gap_eV": 0.99, "gap_is_direct": true, "least_direct_gap_eV": 0.99, "density_g_per_cm3": 4.86, "volume_Å3_per_atom": 23.28, "magnetic_order": "none", "formation_energy_with_spin_orbit_eV_per_atom": -0.661, "band_gap_with_spin_orbit_eV": 0.99, "least_direct_gap_with_spin_orbit_eV": 0.99, "dimensions_of_bonding": 3, "is_polar": false, "nearest_neighbours_Å": {"In–S": 2.48, "Sn–S": 2.67}, "neighbours": {"In1": "6 S at 2.58 to 2.77 Å [InS₆ octahedron, angles 84 to 98°]", "In2": "6 S (4 at 2.48 to 2.54 and 2 at 3.34 Å) [InS₄ tetrahedron, angles 103 to 127°; 1 more S at 3.90 Å]", "Sn": "7 S (3 at 2.67 to 2.74 and 4 at 3.28 to 3.32 Å)", "S1": "3 In (1 at 2.48 and 2 at 3.34 Å) and 2 Sn at 2.67 Å", "S2 and S3": "3 In at 2.51 to 2.77 Å and 2 Sn at 3.28 to 3.32 Å", "S4": "3 In (1 at 2.54 and 2 at 2.70 Å) and 1 Sn at 2.74 Å"}, "shortest_distances_of_other_pairs_Å": {"In–In": 3.7, "In–Sn": 3.85, "Sn–Sn": 3.94}, "lowest_mixture_of_other_formulas": [{"formula": "In2S3", "space_group": "I4_1/amd", "share_of_atoms": 0.714, "formation_energy_eV_per_atom": -0.767, "structure_is_from": "the Materials Project"}, {"formula": "SnS", "space_group": "Pnma", "share_of_atoms": 0.286, "formation_energy_eV_per_atom": -0.488, "structure_is_from": "the Materials Project"}], "energy_above_that_mixture_meV_per_atom": 22}, "measured": ["Measured on In11Sn5.5S22 (alloy): density 4.98 g/cm³ (single crystal, experimental density).", "Measured on In11Sn5.5S22 (alloy): density 4.99 g/cm³ (single crystal, monoclinic, a = 1563.6 pm cell, X-ray)."], "notes_on_the_results": {"notes": ["Through its 6 S, In1 shares edges with 4 In and 3 Sn, and corners with 4 In (In–S–In 116 to 125°) and 4 Sn. Through its 6 S, In2 shares a face with 1 Sn, edges with 4 In and 1 Sn, and corners with 4 In (In–S–In 116 to 125°) and 6 Sn. Through its 7 S, Sn shares faces with 1 In and 2 Sn, edges with 4 In, and corners with 10 In.", "The formation energy is relative to tetragonal In, grey Sn and orthorhombic S₈.", "The relaxed crystal is itself among the listed phases, one built by analogy with a form of PbIn₂S₄.", "No moments survive from a start with parallel spins.", "The band gap is direct, at Γ.", "At its size, the gap in r²SCAN is typically 20 to 40% too narrow, by our tests, and can be under half the real one."]}, "run_times": {"relaxation_and_ground_state": ["The learned potential PET-MAD, first guess at the structure, which DFT may not use (28 atoms): 23 s on 4 vCPUs (AMD EPYC).", "r²SCAN single point, 2 runs (28 atoms): 13 s (16 k-points) and 37 s (20 k-points, spin-polarised) on 4 vCPUs (AMD EPYC).", "r²SCAN single point (28 atoms, 56 k-points): 9 s on 16 vCPUs (AMD EPYC).", "r²SCAN relaxation, 2 runs (28 atoms): 13 s (32 k-points, 2 steps) and 22 s (20 k-points, 8 steps) on 16 vCPUs (AMD EPYC).", "r²SCAN single point with band energies, 2 runs (28 atoms, 40 k-points): 12 s (bands at 4 k-points) and 27 s (bands at 74 k-points) on 16 vCPUs (AMD EPYC).", "r²SCAN+SOC single point with band energies (28 atoms, 16 k-points, bands at 10 k-points): 24 s on 16 vCPUs (AMD EPYC).", "Together these used 33 vCPU-minutes."]}}